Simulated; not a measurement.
{"formula": "Cd3NpO6", "space_group": "R-3", "property": "band gap", "method": {"name": "HSE06, without phonons or spin–orbit coupling", "program": "dft", "known_error": "We have no test on such magnets, and in our tests on four magnetic dioxides of actinides HSE06 missed the measured gap by 0.3 eV on average."}, "notes": ["The least direct gap is taken within one spin.", "HSE06's band edges were sought on its k-mesh, at points where the ground state's bands lie at or near their edges, and where its own levels pointed to a narrower gap. So a place that symmetry doesn't fix is usually taken from those bands, and is only rough.", "Spin–orbit coupling, which is left out, splits a partly filled f shell, and may change this gap markedly.", "Coordinates of k are in the reciprocal axes of the conventional cell.", "The remaining notes are on the crystal's structure and ground state.", "A partly filled 5f shell has several states in r²SCAN, and a calculation can end in one that is up to 0.1 eV per atom above the lowest, with another gap and another ranking of the magnetic orders.", "The ground state's moments on neptunium are the spins alone, without the orbital moments that spin–orbit coupling brings. The real moments on neptunium, and their order, may be quite different, or they may vanish.", "r²SCAN puts the filled 5f levels of neptunium too high and the empty ones too low, so the real gap may be much wider than r²SCAN's, as it was by 1.5 to 2 eV in our tests of three dioxides.", "r²SCAN can choose the wrong magnetic order, or give one to a crystal that really has none."], "caution": "The crystal's structure or ground state is in some doubt; see the notes after the results.", "structure": {"cell": {"a": 9.446, "c": 11.147}, "sites": [["Cd", "18f", 0.0407, 0.2692, 0.2088], ["Np", "3a", 0, 0, 0], ["Np", "3b", 0, 0, 0.5], ["O", "18f", 0.0223, 0.1844, 0.8872], ["O", "18f", 0.0241, 0.1967, 0.4003]], "relaxed_in": "r²SCAN", "starting_structure": "a calculated one from the Alexandria database"}, "values": {"band_gap_eV": 3.73, "gap_type": "indirect, but nearly direct", "valence_top_at": "near k = (0.25, 0.25, 0)", "conduction_bottom_at": "zone-boundary point k = (0.5, 0.5, 0)", "least_direct_gap_eV": 3.76, "least_direct_gap_at": "zone-boundary point k = (0.5, 0, 0.5)", "band_gap_with_spin_orbit_eV": null}, "ground_state": {"method": "r²SCAN", "program": "dft", "energy_above_hull_meV_per_atom": 0, "band_gap_eV": 2.14, "band_gap_with_spin_orbit_eV": 1.8, "magnetic_order": "ferrimagnetic", "kind_of_order_is_decided_in_this_method": false}, "notes_on_the_results": {"notes": ["Both edges belong to the spin of the positive moments.", "HSE06 with spin–orbit coupling isn't set up here for magnets. The change that the coupling makes in r²SCAN would leave a gap of 3.39 eV, but what it does to this partly filled shell there needn't hold in HSE06.", "The remaining notes are on the crystal's structure and ground state.", "The magnetic order is undecided, since the lowest states are too close to rank with confidence. Its opposed Np moments are equal, as in an antiferromagnet, and it counts as ferrimagnetic only because no symmetry relates their sites."]}, "run_times": {"this_property": ["HSE06 single point with band energies, 2 runs (20 atoms, 32 k-points, bands at 2 k-points, spin-polarised): 1.9 to 2.1 min each on 16 vCPUs (AMD EPYC).", "PBEsol+U single point, 2 runs (20 atoms, 3×3×3 k-mesh, spin-polarised): 32 s each on 4 vCPUs (Intel Xeon).", "PBEsol+U search for the lowest filling of the orbitals (20 atoms, 3×3×3 k-mesh, spin-polarised, light settings): 10 s on 4 vCPUs (AMD EPYC 9R45).", "Together these used 69 vCPU-minutes."]}}